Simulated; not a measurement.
{"property": "how strain changes a hop's barrier", "host": "bcc W", "formula": "W", "defect": "Cu on a site of W paired with a vacancy of W", "symbol": "Cu_W–v_W", "method": "Plane-wave PAW DFT, in a supercell of 128 sites with 4×4×4 k-points, Methfessel–Paxton smearing of 0.2 eV and the defect's own symmetry, at 0 K and without vibrations, dispersion or spin–orbit coupling. The starts are the lowest form and the highest saddle of the lowest path for long-range travel that a search with elastic bands had found in r²SCAN, without strain and with an older build. That path keeps the vacancy within 4.5 Å of the guest. PBEsol relaxed the atoms to 0.005 eV/Å without strain, and to 0.01 at each strain of the series. The saddle, to twice those forces, came from a minimum-mode search on 2×2×2 k-points that tested its curvature and order once but not its ends, and was mostly followed by relaxations across that mode and our own Newton steps along it. r²SCAN and RPBE each moved the atoms again, without strain. Each method has its own lattice and elastic constants, and its cutoff's middle is 390 eV in PBEsol, 450 eV in r²SCAN and 390 eV in RPBE. Each relaxed cell was searched for lower electronic states of that symmetry. A strained one starts from the unstrained structure and magnetic order, so another form may come lower under strain. Dipoles come from the stress less the perfect supercell's, averaged over the defect's own symmetry.", "known_error": "This kind missed its check against measurements. The main methods missed five measured migration volumes, all small and four of them in metals, by 93% of their mean size on average, and one in its sign. PBEsol came within 15% on average of ten activation volumes of diffusion in Cu, Ag, Au and Al, but those are mostly the vacancy's formation. Five interstitials' anisotropies at rest in bcc metals came within 4% on average, though four were measured only as one range. No compound or saddle's anisotropy was checked. The k-mesh suits the barrier and the migration volume, in which its error mostly cancels, but is coarse for each state's own relaxation volume and dipole. ", "definitions": "Strain and stress are positive in tension. The conventional cell's a lies along x and its b in the plane of x and y, and tensors are listed as xx, yy, zz, yz, xz and xy. The elastic dipole is minus the formation energy's slope in the strain, with the atoms' chemical potentials fixed. The relaxation volume is that energy's slope in the pressure, where 1 Å³ is 6.24 meV/GPa. It's the crystal's change of volume at a fixed number of sites. An atom's listed neighbours are only its nearest, and may leave out bonds that are over about a tenth longer. So these volumes and the series leave out the new site that a vacancy's atom may take elsewhere, which its formation volume and enthalpy would include. The barrier is the saddle's energy over the lowest form's, which needn't lie beside it, and leaves out the defect's formation. The migration dipole is the saddle's less the mean over the lowest form's orientations, and a positive migration volume means that pressure raises the barrier. Under biaxial strain the crystal is a film on the named plane with a free face, and under uniaxial stress a bar along the named direction with free sides, both by linear elasticity. Slopes are for the printed orientation under each equivalent plane or direction. The series takes at each sign the one that lowers the energy most, as if the defect could turn, and does so for the form and the saddle separately, so it gives the easiest copy of this hop, which needn't be enough for long-range travel. The barrier's slopes hold only while a strain splits the lowest form's orientations by less than kT.", "notes": [], "host_crystal": {"space_group": "Im-3m", "a_b_c_Å": {"PBEsol": [3.154, 3.154, 3.154], "r²SCAN": [3.169, 3.169, 3.169], "RPBE": [3.197, 3.197, 3.197]}, "volume_per_atom_Å3": {"PBEsol": 15.69, "r²SCAN": 15.91, "RPBE": 16.34}, "bulk_modulus_GPa": {"PBEsol": 322, "r²SCAN": 319, "RPBE": 293}, "elastic_constants_in_PBEsol_GPa": {"C11": 549, "C12": 209, "C44": 149}}, "lowest_form": {"structure_in_PBEsol": {"point_group_within_0.04_Å": "3m", "in_words": "One Cu has 10 W at 2.68 to 2.98 Å, and lies 0.21 Å from a site of W, which in the perfect crystal has 8 neighbours at a mean 2.73 Å. A site of W, which in the perfect crystal has 8 neighbours at a mean 2.73 Å, is empty, with 1 Cu at 2.52 Å and 7 W at 2.67 to 2.70 Å from its middle.", "nearest_atoms_Å": ["Cu -0.73 -0.73 0.73", "W 2.25 -0.82 0.82", "W -0.82 2.25 0.82", "W -0.82 -0.82 -2.25", "W -2.43 0.73 -0.73", "W 0.73 0.73 2.43", "W 0.73 -2.43 -0.73", "W 2.28 -0.84 -2.28", "W 2.28 2.28 0.84", "W 2.29 2.29 -2.29", "W -0.84 2.28 -2.28", "W -2.40 -2.40 -0.72", "W 0.72 -2.40 2.40", "W -2.40 0.72 2.40", "W -2.42 -2.42 2.42"]}, "Bader_charges_and_volumes_in_PBEsol": "Cu -0.24 e and 13.4 Å³", "elastic_dipole_eV": {"PBEsol": [-17.2, -17.2, -17.2, 0.5, 0.5, -0.5], "r²SCAN": [-17.0, -17.0, -17.0, 0.5, 0.5, -0.5], "RPBE": [-14.9, -14.9, -14.9, 0.5, 0.5, -0.5]}, "relaxation_volume_Å3": {"PBEsol": -8.6, "r²SCAN": -8.6, "RPBE": -8.1}}, "saddle": {"structure_in_PBEsol": {"point_group_within_0.04_Å": "m", "in_words": "One Cu has 8 W at 2.63 to 2.79 Å, and lies on a site of W, which in the perfect crystal has 8 neighbours at a mean 2.73 Å. A site of W, which in the perfect crystal has 8 neighbours at a mean 2.73 Å, is empty, with 1 W at 1.62 Å, 6 W at 2.63 to 2.74 Å and 1 Cu at 2.69 Å from its middle. The host's other largest moves are W by 1.12 Å.", "nearest_atoms_Å": ["Cu -0.76 -0.81 0.76", "W -0.20 1.69 0.20", "W 2.24 -0.72 0.79", "W -0.79 -0.72 -2.24", "W 0.77 -2.34 -0.77", "W 2.29 2.37 -2.29", "W 2.31 -0.75 -2.31", "W -2.40 -2.33 -0.76", "W 0.76 -2.33 2.40", "W 2.34 2.40 0.83", "W -0.83 2.40 -2.34", "W -2.33 0.81 2.33", "W -2.40 -2.34 2.40", "W -2.45 0.79 -0.77", "W 0.77 0.79 2.45"]}, "Bader_charges_and_volumes_in_PBEsol": "Cu -0.31 e and 12.5 Å³", "elastic_dipole_eV": {"PBEsol": [-17.6, -16.3, -17.6, -2.4, 2.7, 2.4], "r²SCAN": [-17.2, -15.9, -17.2, -2.5, 2.7, 2.5], "RPBE": [-14.9, -13.9, -14.9, -2.3, 2.5, 2.3]}, "relaxation_volume_Å3": {"PBEsol": -8.5, "r²SCAN": -8.4, "RPBE": -8.0}}, "hop": {"largest_moves_between_its_ends": "W by (1.5, -1.5, -1.5) Å", "barrier_eV": {"PBEsol": 1.76, "r²SCAN": 1.94, "RPBE": 1.75}, "migration_dipole_eV": {"PBEsol": [-0.3, 0.9, -0.3, -2.4, 2.7, 2.4], "r²SCAN": [-0.2, 1.1, -0.2, -2.5, 2.7, 2.5], "RPBE": [0.0, 1.0, 0.0, -2.3, 2.5, 2.3]}, "migration_volume_Å3": {"PBEsol": 0.0, "r²SCAN": 0.1, "RPBE": 0.2}, "slopes_of_the_barrier": {"meV_per_%_of_biaxial_strain": {"(1 1 0), (0 1 -1)": {"PBEsol": 47, "r²SCAN": 47, "RPBE": 41}, "(1 -1 0), (0 1 1)": {"PBEsol": -42, "r²SCAN": -45, "RPBE": -42}, "(1 0 -1)": {"PBEsol": -57, "r²SCAN": -60, "RPBE": -55}, "(1 0 1)": {"PBEsol": 40, "r²SCAN": 39, "RPBE": 35}}, "meV_per_%_of_strain_under_uniaxial_stress": {"[1 0 0], [0 0 1]": {"PBEsol": 5, "r²SCAN": 4, "RPBE": 3}, "[0 1 0]": {"PBEsol": -11, "r²SCAN": -12, "RPBE": -10}}}, "classical_rates_with_an_assumed_prefactor_of_1e13_per_s": {"at_400_°C": {"log10_of_hops_per_s": {"PBEsol": -0.2, "r²SCAN": -1.5, "RPBE": -0.1}, "factor_at_1_GPa_of_pressure": {"PBEsol": 1.0, "r²SCAN": 0.99, "RPBE": 0.98}, "range_of_the_methods_in_decades": 1.5}}}, "agreement_of_the_methods": "Each of the defect's volumes and slopes has 3 methods. Of the 7 that aren't close to zero, they agree on every sign, and their range is a median 8% of the largest size.", "series_in_PBEsol": {"hydrostatic_pressure": {"volume_change_%": [-1.5, 0.0, 1.5], "pressure_GPa": [5.0, 0.0, -4.67], "lowest_form": {"mean_distance_from_Cu_to_its_10_nearest_W_Å": [2.805, 2.823, 2.84], "mean_distance_from_an_empty_site_of_W_to_its_neighbours_Å": [2.646, 2.665, 2.683]}, "saddle": {"mean_distance_from_Cu_to_its_8_nearest_W_Å": [2.708, 2.724, 2.74], "mean_distance_from_an_empty_site_of_W_to_its_neighbours_Å": [2.538, 2.554, 2.57]}, "barrier_eV": [1.762, 1.761, 1.759]}, "biaxial_strain_on_(1 1 0)_unless_another_is_named": {"strain_%": [-2.0, -1.0, 0.0, 1.0, 2.0], "stress_GPa": [-12.59, -5.97, 0.0, 5.35, 10.14], "volume_change_per_unit_strain": 1.17, "lowest_form": {"plane": ["(1 -1 0)", "(1 -1 0)", null, "(1 1 0)", "(1 1 0)"], "mean_distance_from_Cu_to_its_10_nearest_W_Å": [2.799, 2.811, 2.823, 2.838, 2.854], "mean_distance_from_an_empty_site_of_W_to_its_neighbours_Å": [2.635, 2.65, 2.665, 2.678, 2.691]}, "saddle": {"plane": ["(1 1 0)", "(1 1 0)", null, "(1 0 -1)", "(1 0 -1)"], "mean_distance_from_Cu_to_its_8_nearest_W_Å": [2.698, 2.711, 2.724, 2.737, 2.752], "mean_distance_from_an_empty_site_of_W_to_its_neighbours_Å": [2.53, 2.542, 2.554, 2.566, 2.578]}, "barrier_eV": [1.663, 1.718, 1.761, 1.712, 1.666]}, "uniaxial_stress_along_[1 0 0]_unless_another_is_named": {"strain_%": [-1.0, 0.0, 1.0], "stress_GPa": [-4.45, 0.0, 4.21], "volume_change_per_unit_strain": 0.45, "lowest_form": {"mean_distance_from_Cu_to_its_10_nearest_W_Å": [2.818, 2.823, 2.828], "mean_distance_from_an_empty_site_of_W_to_its_neighbours_Å": [2.659, 2.665, 2.67]}, "saddle": {"direction": ["[1 0 0]", null, "[0 1 0]"], "mean_distance_from_Cu_to_its_8_nearest_W_Å": [2.72, 2.724, 2.731], "mean_distance_from_an_empty_site_of_W_to_its_neighbours_Å": [2.549, 2.554, 2.557]}, "barrier_eV": [1.749, 1.761, 1.746]}}, "run_times": ["PBEsol relaxation and search for lower states of the perfect supercell, in the DFT code (128 atoms): 61 s on 32 vCPUs (AMD EPYC).", "PBEsol relaxation and search for lower states, in the DFT code (127 atoms): 586 s on 32 vCPUs (Intel Xeon).", "PBEsol relaxations and searches for lower states under strain of the perfect supercell, in the DFT code, 6 runs (128 atoms): 158 to 824 s each on 32 vCPUs (AMD EPYC, Intel Xeon).", "PBEsol relaxations and searches for lower states under strain, in the DFT code, 3 runs (127 atoms): 1,765 to 2,623 s each on 32 vCPUs (AMD EPYC, Intel Xeon).", "PBEsol saddle search, in the DFT code (127 atoms): 601 s on 32 vCPUs (AMD EPYC).", "PBEsol saddle search and search for lower states, in the DFT code (127 atoms): 585 s on 32 vCPUs (AMD EPYC).", "PBEsol saddle searches and searches for lower states under strain, in the DFT code, 3 runs (127 atoms): 1,563 to 2,771 s each on 32 vCPUs (AMD EPYC, Intel Xeon).", "PBEsol saddle searches and searches for lower states under strain, in the DFT code, in which at least one calculation stopped for want of memory, 2 runs (127 atoms): 547 to 1,577 s each on 32 vCPUs (Intel Xeon).", "r²SCAN relaxation and search for lower states of the perfect supercell, in the DFT code (128 atoms): 78 s on 32 vCPUs (AMD EPYC).", "r²SCAN relaxation and search for lower states, in the DFT code (127 atoms): 668 s on 32 vCPUs (AMD EPYC).", "r²SCAN saddle search and search for lower states, in the DFT code (127 atoms): 1,442 s on 32 vCPUs (AMD EPYC).", "RPBE relaxation and search for lower states of the perfect supercell, in the DFT code (128 atoms): 65 s on 32 vCPUs (AMD EPYC).", "RPBE relaxation and search for lower states, in the DFT code (127 atoms): 437 s on 32 vCPUs (Intel Xeon).", "RPBE saddle search and search for lower states, in the DFT code (127 atoms): 595 s on 32 vCPUs (AMD EPYC)."]}